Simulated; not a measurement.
{"formula": "ErCoH6", "space_group": "R-3m", "property": "band gap", "method": {"name": "HSE06, without phonons or spin–orbit coupling", "program": "our DFT code", "known_error": "In our tests on eight compounds of Cr, Fe, Co or Ni without moments, HSE06's gap was always wider than the measured one, by 0.5 to 2.3 eV, about as much as it lay above plain r²SCAN's."}, "notes": ["If this gap lies between the filled and the empty d levels of Co, HSE06 may overstate it, since in pyrite it sets such levels over 1 eV farther apart than GW does (Zhang and Jiang, 2021, Front. Chem. 9, 747972).", "Real 4f levels can lie within the gap, and absorb light below it.", "Coordinates of k are in the reciprocal axes of the conventional cell.", "The remaining notes are on the crystal's structure and ground state.", "Er is calculated as trivalent, with its 4f electrons held in the core, so their moment and levels are left out. Its PAW file is pslibrary's, regenerated with an added f projector that was set by agreement with VASP."], "structure": {"cell": {"a": 4.239, "c": 10.966}, "sites": [["Er", "3a", 0, 0, 0], ["Co", "3b", 0, 0, 0.5], ["H", "18h", 0.1635, 0.8365, 0.2425]], "relaxed_in": "r²SCAN", "starting_structure": "a calculated one from the Alexandria database"}, "values": {"band_gap_eV": 2.33, "gap_type": "indirect", "valence_top_at": "Γ", "conduction_bottom_at": "zone-boundary point k = (0, 0.5, 1)", "least_direct_gap_eV": 3.44, "least_direct_gap_at": "Γ"}, "ground_state": {"method": "r²SCAN", "program": "our DFT code", "energy_above_hull_meV_per_atom": 2, "band_gap_eV": 1.78, "magnetic_order_without_4f_moments": "none"}, "run_times": {"this_property": ["Our DFT code, HSE06 single point with band energies (8 atoms, 196 k-points, bands at 3 k-points): 15 s on 16 vCPUs (AMD EPYC)."]}}